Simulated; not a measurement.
{"material": "amorphous SiO₂/largely crystalline HfO₂ with an oxide layer of 50% Ga and 50% Nb", "family": "dipole layers between amorphous silica and largely crystalline hafnia", "design": {"dopant": "Ga", "codopant": "Nb", "share": 50}, "added_cations_1e14_per_cm2": {"Ga": 3.63, "Nb": 3.63}, "method": "Learned potentials made this structure. NEP89 quenched the two films, and PET-MAD relaxed them, and then, with every mass set to 25 u, melted the middle of the stack at 5000 K, held it at 3200 K for 4.5 ps, cooled it to 1400 K in 9 ps and then to 100 K, and relaxed it. r²SCAN at 500 eV (PAW, Γ point, dipole correction) then relaxed it for up to 12 steps, towards 0.12 eV/Å. Atoms tagged 0 stayed where the potentials put them, and those tagged 2 moved as one body. The undoped stacks' and crystalline oxides' values were calculated beforehand in the DFT code, with the same PAW files. A threshold shift is the vacuum step of a blank, which is the same stack with a layer of HfO₂, less this stack's.", "check_against_measurements": "This method missed its check: for six elements, differences between mean shifts were 0.32 V off, where 0.25 was allowed and predicting no change gives 0.44. That supports a large change's direction, and not its size. The other quantities are unchecked. No measured shift was compared for Ga. No measured shift was compared for Nb.", "limits": "There is no silicon channel, gate metal or fixed charge, and the layer was put at the interface by hand. The potentials have no explicit long-range electrostatics. PET-MAD's energies favour large dipoles more than r²SCAN's do, so it probably exaggerates differences between layers. The slab's free faces can set its gap. The melt's height is fixed by an assumed volume for each oxide, which the added thickness mostly repeats.", "note": "This is one small glass. Its step scatters from glass to glass by 0.6 to 1.2 V, depending on the layer, so only the mean of many is a prediction. A state's shares are as the DFT code divides it among the atoms, and another division would give other shares.", "zero_of_the_shifts": "The blank only adds HfO₂ to HfO₂, which should shift nothing, yet its vacuum step lies 0.26 ± 0.05 V from that of the stack with no layer, for an unknown cause. So the zero of these shifts is unsure by about that much, and those from the blank were mostly more negative than the measured ones. This layer's mean shift is negative from the blank and positive from the stack with no layer, so the calculation doesn't show which way it moves a threshold.", "threshold_shift_of_all_cells_V": {"mean": -0.053, "standard_error": 0.07, "cells": 127, "mean_from_the_stack_with_no_layer": 0.209}, "r2SCAN": {"vacuum_step_hafnia_less_silica_eV": -1.556, "slab_gap_eV": 3.799, "highest_filled_state_shares": {"O": 0.96, "Si": 0.0, "Hf": 0.02, "Nb": 0.01, "Ga": 0.01}, "lowest_empty_state_shares": {"O": 0.35, "Si": 0.02, "Hf": 0.08, "Nb": 0.51, "Ga": 0.05}, "threshold_shift_V": -0.146, "largest_force_left_eV_per_angstrom": 0.107, "dopants": {"Ga": {"effective_coordination_number": 4.1, "oxygen_bond_angstrom": 1.864, "share_of_its_oxygens_on_Si": 0.08, "share_of_its_oxygens_on_Hf": 0.92}, "Nb": {"effective_coordination_number": 4.67, "oxygen_bond_angstrom": 1.909, "share_of_its_oxygens_on_Si": 0.29, "share_of_its_oxygens_on_Hf": 0.71}}, "Si_O_Si_bridges": 43, "oxygens_on_one_Si": 10, "O_O_bonds": 0}, "structure_from_the_learned_potentials": {"cell_angstrom": [10.5, 10.5, 29.0], "elements": "O O O O O Si Si Si Si O Si Si O O O O O O O O Si Si O O Si Si O O O O Si O O Si Si O O Si O O Si Si Si Si O Si O O O O O O Si Si O O O Si O O O O O Si O O O O O Si O O Hf O Hf Hf Hf Hf O O O O O O O O O O O Hf O O O O O O O O O O O O O O Hf Hf Hf O O O O O Hf Hf Hf O O O O O Hf Hf Hf Hf Hf Hf O Hf O Hf Hf O O O O O Hf Hf O O Hf O O O O O O O Nb O Nb Nb Ga O O O O Ga O O O Ga Ga O O O Nb O", "tags": "011010011110010011100101011000111100001111111011100001110000000000111001221111211121211221222121121212211212212121211212122122221122111121222112111111111111111111111111", "positions_angstrom": [[1.5, 6.109, 8.51], [10.294, 1.836, 11.625], [10.34, 9.68, 11.756], [9.453, 1.032, 5.183], [10.024, 7.103, 12.467], [4.208, 8.184, 6.188], [9.647, 2.476, 5.978], [10.499, 4.903, 15.669], [0.27, 8.143, 11.474], [3.547, 9.365, 10.206], [8.154, 4.477, 9.371], [3.072, 6.487, 8.377], [7.533, 4.379, 7.879], [9.523, 5.272, 14.463], [8.498, 3.562, 5.564], [2.8, 2.696, 7.502], [2.427, 1.692, 9.85], [1.298, 3.815, 10.677], [5.98, 3.147, 12.568], [9.347, 2.106, 7.541], [7.524, 4.675, 6.293], [10.265, 3.361, 11.053], [7.769, 8.031, 7.622], [4.166, 3.676, 10.584], [6.704, 9.218, 7.652], [10.485, 6.661, 8.82], [6.841, 8.654, 12.005], [3.265, 4.152, 5.418], [8.193, 6.123, 5.908], [9.105, 8.671, 5.382], [2.704, 2.967, 10.844], [6.833, 4.459, 10.342], [9.242, 0.426, 9.663], [6.616, 10.27, 12.141], [9.963, 10.041, 5.694], [0.976, 9.902, 5.175], [5.645, 8.907, 6.467], [2.952, 1.328, 8.367], [5.65, 0.321, 10.961], [2.748, 2.5, 12.384], [9.277, 5.75, 12.952], [3.305, 7.981, 11.013], [9.492, 0.472, 11.255], [5.56, 4.165, 11.366], [9.252, 5.709, 9.325], [2.338, 2.895, 5.945], [8.062, 0.471, 11.998], [3.549, 6.785, 9.925], [9.69, 4.476, 12.066], [3.351, 7.867, 7.541], [0.69, 3.065, 5.813], [9.98, 10.101, 7.317], [4.397, 5.188, 6.056], [4.873, 10.148, 9.723], [5.889, 9.094, 9.04], [4.853, 6.68, 16.971], [5.934, 4.643, 5.853], [2.359, 10.478, 5.79], [3.961, 5.355, 7.624], [3.424, 9.337, 5.368], [2.252, 0.192, 7.422], [2.692, 1.472, 5.195], [4.458, 0.77, 8.63], [8.807, 7.499, 6.515], [10.143, 7.243, 7.378], [4.354, 6.725, 5.441], [10.494, 7.842, 9.914], [9.144, 3.29, 9.873], [5.218, 5.601, 12.04], [9.003, 0.622, 8.098], [7.481, 0.161, 7.668], [1.843, 7.907, 11.68], [3.965, 5.032, 23.396], [5.115, 3.281, 23.821], [7.576, 8.425, 19.561], [0.592, 3.332, 18.31], [3.462, 0.574, 16.678], [3.799, 8.95, 14.29], [10.365, 3.291, 23.825], [7.498, 8.563, 17.329], [3.921, 6.869, 19.736], [1.644, 3.29, 20.059], [2.673, 3.289, 23.772], [10.039, 1.75, 18.966], [5.436, 5.032, 22.007], [9.879, 0.345, 16.534], [6.714, 6.732, 20.197], [5.435, 8.534, 22.005], [10.362, 10.29, 23.82], [3.06, 5.856, 16.06], [7.92, 10.288, 23.77], [7.962, 8.538, 21.813], [5.436, 1.535, 22.002], [4.827, 9.676, 16.054], [2.67, 10.286, 23.768], [2.751, 9.629, 18.011], [1.524, 10.274, 20.168], [2.714, 1.541, 21.813], [9.788, 4.596, 19.109], [2.713, 8.539, 21.808], [5.644, 7.735, 14.477], [5.112, 10.284, 23.817], [5.11, 6.782, 23.82], [7.098, 5.155, 17.798], [6.21, 2.107, 14.238], [1.301, 10.29, 22.295], [3.22, 1.82, 19.783], [7.964, 5.036, 21.815], [10.361, 6.787, 23.821], [7.227, 0.96, 17.99], [7.918, 6.791, 23.771], [8.108, 1.86, 14.581], [6.554, 3.285, 22.295], [8.242, 1.452, 19.724], [1.304, 3.291, 22.297], [9.165, 9.864, 19.046], [4.246, 0.04, 20.26], [7.965, 1.54, 21.814], [6.95, 10.348, 20.247], [7.922, 3.288, 23.772], [3.135, 5.093, 19.696], [3.963, 8.534, 23.393], [9.213, 8.537, 23.398], [7.901, 5.12, 19.6], [6.55, 6.784, 22.296], [9.216, 5.037, 23.399], [2.669, 6.789, 23.764], [3.968, 1.534, 23.396], [1.355, 6.608, 20.136], [0.672, 10.343, 18.384], [6.552, 10.286, 22.295], [0.185, 8.539, 22.008], [4.21, 3.416, 20.177], [7.296, 3.202, 20.02], [2.354, 10.24, 15.262], [6.156, 3.039, 16.025], [9.217, 1.54, 23.4], [3.39, 8.786, 19.756], [0.186, 1.543, 22.009], [2.714, 5.034, 21.811], [1.299, 6.788, 22.292], [0.567, 8.324, 18.009], [4.545, 1.483, 18.159], [0.184, 5.038, 22.006], [2.797, 7.486, 15.037], [4.261, 7.983, 12.344], [4.069, 4.39, 17.795], [10.21, 6.029, 16.796], [2.462, 1.266, 13.799], [3.947, 1.772, 14.957], [0.238, 6.618, 18.564], [6.088, 7.104, 12.831], [9.731, 1.792, 15.325], [4.548, 4.964, 15.162], [2.982, 10.257, 12.89], [1.77, 5.208, 18.041], [5.446, 8.87, 18.752], [8.364, 10.171, 17.254], [1.544, 4.841, 15.251], [7.699, 6.118, 12.935], [5.931, 0.193, 13.551], [5.64, 0.238, 18.907], [5.664, 8.261, 16.93], [0.737, 1.71, 14.315], [10.166, 3.4, 16.355], [1.912, 1.627, 17.884], [5.582, 4.62, 16.783], [9.04, 6.997, 19.379]]}, "structure_after_r2SCAN": {"cell_angstrom": [10.5, 10.5, 29.0], "elements": "O O O O O Si Si Si Si O Si Si O O O O O O O O Si Si O O Si Si O O O O Si O O Si Si O O Si O O Si Si Si Si O Si O O O O O O Si Si O O O Si O O O O O Si O O O O O Si O O Hf O Hf Hf Hf Hf O O O O O O O O O O O Hf O O O O O O O O O O O O O O Hf Hf Hf O O O O O Hf Hf Hf O O O O O Hf Hf Hf Hf Hf Hf O Hf O Hf Hf O O O O O Hf Hf O O Hf O O O O O O O Nb O Nb Nb Ga O O O O Ga O O O Ga Ga O O O Nb O", "tags": "011010011110010011100101011000111100001111111011100001110000000000111001221111211121211221222121121212211212212121211212122122221122111121222112111111111111111111111111", "positions_angstrom": [[1.5, 6.109, 8.51], [10.36, 1.862, 11.601], [10.361, 9.702, 11.746], [9.453, 1.032, 5.183], [10.111, 7.125, 12.481], [4.208, 8.184, 6.188], [9.647, 2.476, 5.978], [10.651, 4.99, 15.648], [0.318, 8.172, 11.472], [3.574, 9.39, 10.211], [8.194, 4.479, 9.356], [3.072, 6.487, 8.377], [7.533, 4.379, 7.879], [9.642, 5.298, 14.451], [8.498, 3.562, 5.564], [2.8, 2.696, 7.502], [2.458, 1.706, 9.858], [1.367, 3.847, 10.65], [6.053, 3.148, 12.571], [9.347, 2.106, 7.541], [7.524, 4.675, 6.293], [10.337, 3.387, 11.026], [7.769, 8.031, 7.622], [4.238, 3.672, 10.578], [6.704, 9.218, 7.652], [10.494, 6.676, 8.822], [6.93, 8.691, 11.933], [3.265, 4.152, 5.418], [8.193, 6.123, 5.908], [9.105, 8.671, 5.382], [2.764, 2.988, 10.834], [6.898, 4.437, 10.347], [9.258, 0.439, 9.66], [6.681, 10.301, 12.109], [9.963, 10.041, 5.694], [0.976, 9.902, 5.175], [5.645, 8.907, 6.467], [2.952, 1.328, 8.367], [5.701, 0.349, 10.939], [2.807, 2.544, 12.378], [9.364, 5.769, 12.94], [3.344, 8.003, 11.008], [9.538, 0.507, 11.244], [5.624, 4.166, 11.365], [9.251, 5.738, 9.319], [2.338, 2.895, 5.945], [8.11, 0.543, 11.992], [3.554, 6.798, 9.922], [9.766, 4.498, 12.046], [3.351, 7.867, 7.541], [0.69, 3.065, 5.813], [9.98, 10.101, 7.317], [4.397, 5.188, 6.056], [4.899, 10.163, 9.72], [5.898, 9.091, 9.043], [5.022, 6.787, 16.945], [5.934, 4.643, 5.853], [2.359, 10.478, 5.79], [3.961, 5.355, 7.624], [3.424, 9.337, 5.368], [2.252, 0.192, 7.422], [2.692, 1.472, 5.195], [4.458, 0.77, 8.63], [8.807, 7.499, 6.515], [10.143, 7.243, 7.378], [4.354, 6.725, 5.441], [10.529, 7.851, 9.92], [9.223, 3.316, 9.839], [5.301, 5.616, 12.016], [9.003, 0.622, 8.098], [7.481, 0.161, 7.668], [1.893, 7.973, 11.693], [4.182, 5.183, 23.402], [5.332, 3.432, 23.827], [7.777, 8.565, 19.577], [0.771, 3.45, 18.307], [3.646, 0.652, 16.678], [3.975, 9.032, 14.268], [10.582, 3.442, 23.831], [7.676, 8.69, 17.348], [4.104, 7.003, 19.746], [1.837, 3.443, 20.05], [2.89, 3.44, 23.778], [10.23, 1.89, 19.0], [5.652, 5.184, 22.013], [10.06, 0.469, 16.568], [6.913, 6.879, 20.206], [5.651, 8.685, 22.01], [10.578, 10.441, 23.826], [3.204, 5.955, 16.043], [8.136, 10.439, 23.776], [8.178, 8.689, 21.819], [5.653, 1.687, 22.008], [5.006, 9.75, 16.054], [2.887, 10.437, 23.773], [2.925, 9.727, 18.02], [1.718, 10.405, 20.174], [2.931, 1.692, 21.818], [9.968, 4.729, 19.088], [2.929, 8.691, 21.814], [5.786, 7.792, 14.408], [5.329, 10.436, 23.823], [5.327, 6.934, 23.826], [7.252, 5.268, 17.803], [6.316, 2.13, 14.243], [1.517, 10.442, 22.3], [3.414, 1.961, 19.776], [8.18, 5.188, 21.821], [10.578, 6.938, 23.827], [7.415, 1.097, 18.001], [8.135, 6.942, 23.776], [8.22, 1.864, 14.614], [6.77, 3.436, 22.301], [8.427, 1.608, 19.731], [1.52, 3.442, 22.302], [9.352, 9.997, 19.06], [4.442, 0.19, 20.27], [8.182, 1.691, 21.82], [7.14, 10.502, 20.255], [8.139, 3.439, 23.778], [3.32, 5.23, 19.689], [4.18, 8.685, 23.399], [9.43, 8.688, 23.404], [8.08, 5.262, 19.584], [6.766, 6.935, 22.302], [9.433, 5.188, 23.405], [2.886, 6.94, 23.769], [4.185, 1.685, 23.402], [1.534, 6.735, 20.121], [0.859, 10.466, 18.392], [6.768, 10.437, 22.301], [0.401, 8.691, 22.014], [4.399, 3.55, 20.182], [7.48, 3.349, 20.039], [2.52, 10.33, 15.276], [6.308, 3.156, 15.992], [9.434, 1.691, 23.405], [3.589, 8.929, 19.77], [0.403, 1.694, 22.014], [2.931, 5.186, 21.816], [1.515, 6.94, 22.298], [0.725, 8.45, 17.992], [4.725, 1.589, 18.145], [0.401, 5.19, 22.012], [2.962, 7.587, 15.023], [4.341, 8.004, 12.309], [4.237, 4.488, 17.796], [10.383, 6.13, 16.77], [2.596, 1.322, 13.81], [4.127, 1.828, 14.938], [0.416, 6.738, 18.541], [6.187, 7.14, 12.767], [9.868, 1.879, 15.324], [4.682, 5.057, 15.153], [3.124, 10.325, 12.887], [1.955, 5.338, 18.021], [5.625, 9.003, 18.771], [8.546, 10.296, 17.279], [1.694, 4.942, 15.221], [7.786, 6.128, 12.91], [6.01, 0.199, 13.536], [5.833, 0.372, 18.917], [5.845, 8.361, 16.966], [0.86, 1.761, 14.311], [10.331, 3.494, 16.353], [2.097, 1.743, 17.884], [5.734, 4.728, 16.768], [9.219, 7.129, 19.362]]}, "run_times": ["melt and quench of 2 cells with the learned potential PET-MAD, 64 runs (168 atoms): 3,096 to 5,842 s each on 4 vCPUs (AMD EPYC, Intel Xeon).", "r²SCAN relaxation, 127 runs (168 atoms): 116 to 860 s each on 16 vCPUs (AMD EPYC, Intel Xeon).", "HSE06 single point, 4 runs (168 atoms): 423 to 811 s each on 16 vCPUs (AMD EPYC, Intel Xeon)."]}